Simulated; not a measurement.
{"formula": "Cu6MgO8", "space_group": "Fm-3m", "property": "shifts of the vibrations at Γ with pressure", "method": {"name": "harmonic modes at Γ, from force constants by displacements in r²SCAN, in cells with 2% less and more volume, with the shape and atoms relaxed, in the same magnetic order", "program": "The DFT code, with our own scripts for the modes and their slopes", "known_error": "In our only test on a metal, Sb, the slope was nearly twice the measured one, while in 14 insulators without moments, half of 62 measured slopes, all under 10 cm⁻¹ per GPa, were met within 0.4."}, "notes": ["A Grüneisen parameter is −d ln ν/d ln V, and a slope is that times the frequency over the bulk modulus, both at zero pressure and 0 K.", "In our tests, two codes' Grüneisen parameters differed by up to 0.15 for lines above 170 cm⁻¹, and mostly by up to 0.4 for those from 90 to 150, and none under 90 was compared. For a line near 90 cm⁻¹ that pressure softens fast, they were −5.9 and −4.4.", "In our tests on 20 non-magnetic metals in r²SCAN, 1.5 times the k-points along each axis changed the highest line's Grüneisen parameter by 3% or less in 18, and by 10 and 14% in the other two.", "The magnetic order lowers the symmetry, and so splits some lines. Their means are given.", "The k-points can move a metal's low modes far: in our tests a denser mesh raised one by half in one metal, and made a large imaginary one real in another.", "The remaining notes are on the crystal's structure and ground state.", "Without a U, r²SCAN can turn an insulating oxide or halide with moments into a metal.", "r²SCAN can give a metal moments that are too large, or that the real one lacks, and can choose the wrong order."], "caution": "Some of these results are doubtful; see the notes after them.", "values": {"highest_mode_slope_cm-1_per_GPa": 6.7, "highest_mode_gruneisen_parameter": 1.62, "least_gruneisen_parameter_of_modes_from_50_cm-1": -0.9, "modes": [{"frequency_cm-1": 132, "symmetry": "Eu", "allowed_in": "neither Raman nor infrared", "gruneisen_parameter": -0.9, "slope_cm-1_per_GPa": -0.8, "kinetic_energy_and_motion": "Cu 77%, O 23%"}, {"frequency_cm-1": 153, "symmetry": "T2u", "allowed_in": "neither Raman nor infrared", "gruneisen_parameter": -0.5, "slope_cm-1_per_GPa": -0.5, "kinetic_energy_and_motion": "Cu 97%"}, {"frequency_cm-1": 198, "symmetry": "T1u", "allowed_in": "infrared", "gruneisen_parameter": 0.27, "slope_cm-1_per_GPa": 0.4, "kinetic_energy_and_motion": "Cu 79%, Mg 16%"}, {"frequency_cm-1": 214, "symmetry": "T2u", "allowed_in": "neither Raman nor infrared", "gruneisen_parameter": 0.46, "slope_cm-1_per_GPa": 0.7, "kinetic_energy_and_motion": "Cu 86%"}, {"frequency_cm-1": 252, "symmetry": "T1u", "allowed_in": "infrared", "gruneisen_parameter": 1.36, "slope_cm-1_per_GPa": 2.3, "kinetic_energy_and_motion": "Cu 53%, Mg 44%"}, {"frequency_cm-1": 313, "symmetry": "T2g", "allowed_in": "Raman", "gruneisen_parameter": 1.13, "slope_cm-1_per_GPa": 2.4, "kinetic_energy_and_motion": "O 100%"}, {"frequency_cm-1": 342, "symmetry": "T1u", "allowed_in": "infrared", "gruneisen_parameter": 1.71, "slope_cm-1_per_GPa": 3.9, "kinetic_energy_and_motion": "Cu 54%, Mg 35%"}, {"frequency_cm-1": 344, "symmetry": "A2u", "allowed_in": "neither Raman nor infrared", "gruneisen_parameter": 1.74, "slope_cm-1_per_GPa": 4.0, "kinetic_energy_and_motion": "Cu 98%"}, {"frequency_cm-1": 409, "symmetry": "A2u", "allowed_in": "neither Raman nor infrared", "gruneisen_parameter": 0.7, "slope_cm-1_per_GPa": 1.9, "kinetic_energy_and_motion": "O 98%"}, {"frequency_cm-1": 447, "symmetry": "T1g", "allowed_in": "neither Raman nor infrared", "gruneisen_parameter": 2.02, "slope_cm-1_per_GPa": 6.1, "kinetic_energy_and_motion": "O 100%; stretches Cu–O"}, {"frequency_cm-1": 470, "symmetry": "T2g", "allowed_in": "Raman", "gruneisen_parameter": 1.8, "slope_cm-1_per_GPa": 5.7, "kinetic_energy_and_motion": "O 100%; stretches Cu–O"}, {"frequency_cm-1": 477, "symmetry": "T1u", "allowed_in": "infrared", "gruneisen_parameter": 1.21, "slope_cm-1_per_GPa": 3.9, "kinetic_energy_and_motion": "O 71%, Cu 28%"}, {"frequency_cm-1": 506, "symmetry": "Eg", "allowed_in": "Raman", "gruneisen_parameter": 1.69, "slope_cm-1_per_GPa": 5.8, "kinetic_energy_and_motion": "O 100%; stretches Cu–O"}, {"frequency_cm-1": 526, "symmetry": "A1g", "allowed_in": "Raman", "gruneisen_parameter": 0.98, "slope_cm-1_per_GPa": 3.5, "kinetic_energy_and_motion": "O 100%"}, {"frequency_cm-1": 546, "symmetry": "Eu", "allowed_in": "neither Raman nor infrared", "gruneisen_parameter": 1.92, "slope_cm-1_per_GPa": 7.1, "kinetic_energy_and_motion": "O 77%, Cu 23%; stretches Cu–O"}, {"frequency_cm-1": 601, "symmetry": "T2u", "allowed_in": "neither Raman nor infrared", "gruneisen_parameter": 1.74, "slope_cm-1_per_GPa": 7.1, "kinetic_energy_and_motion": "O 83%, Cu 17%; stretches Cu–O"}, {"frequency_cm-1": 613, "symmetry": "T1u", "allowed_in": "infrared", "gruneisen_parameter": 1.62, "slope_cm-1_per_GPa": 6.7, "kinetic_energy_and_motion": "O 85%; stretches Cu–O"}], "bulk_modulus_GPa": 148}, "structure": {"cell": {"a": 9}, "sites": [["Cu", "24d", 0, 0.25, 0.25], ["Mg", "4a", 0, 0, 0], ["O", "32f", 0.1411, 0.1411, 0.1411]], "relaxed_in": "r²SCAN", "starting_structure": "a calculated one, made by putting other elements into a structure from the Materials Project or the Crystallography Open Database and relaxing it with the learned potential PET-OMat"}, "ground_state": {"method": "r²SCAN", "program": "dft", "energy_above_hull_meV_per_atom": 16, "magnetic_order": "ferrimagnetic", "kind_of_order_is_decided_in_this_method": false}, "notes_on_the_results": {"notes": ["If it's really a metal, free electrons largely hide the infrared lines.", "A separate calculation of its harmonic spectrum, by frozen waves, found no imaginary mode at its own wavevectors.", "The remaining notes are on the crystal's structure and ground state.", "The magnetic order is undecided, since the lowest states are too close to rank with confidence.", "In its magnetic order, a distortion strains the crystal by up to 0.7% and shifts atoms by up to 0.03 Å, which is averaged out in the structure that is given."]}, "run_times": {"this_property": ["r²SCAN relaxation in a fixed cell, 6 runs (15 atoms, 8×8×8 k-mesh, spin-polarised): from 30 s (1 step) to 56 s (5 steps) on 16 vCPUs (AMD EPYC), summing to 4.1 min.", "r²SCAN finite-difference Γ-point phonons with their ground state, 3 runs (15 atoms, 8×8×8 k-mesh, spin-polarised): 28 to 57 min each on 16 vCPUs (Intel Xeon), summing to 2.1 h.", "Together these used 35 vCPU-hours."]}}